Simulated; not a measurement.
{"formula": "Cs2BiPaO6", "space_group": "Fm-3m", "property": "relaxed structure and formation energy", "method": {"name": "r²SCAN", "program": "dft", "known_error": "On compounds of Pa to Cm in our tests, with or without rVV10, it missed over 50 measured formation enthalpies by 0.07 to 0.08 eV per atom and 147 volumes by 2.2% on average. Its competing phases and elements may have used any of our builds. Put on one zero, their energies agreed within 0.13 meV per atom in nine of ten, but about one magnetic run in fifty ended in another state."}, "notes": ["A learned potential took the relaxation's first steps, and DFT finished it. No distortion of lower symmetry was looked for, except any that an order of spins or orbitals brings, so the crystal may be unstable against one.", "The values with spin–orbit coupling rest on a further run, with no atom moved. All the others leave it out. With Pa to Cm we haven't tested the coupling's effect on the formation energy against measurement, and it can differ much between functionals and between programs.", "The hull is built from a list of measured and predicted phases of these elements, in the same method. Most of those were relaxed by a learned potential and then loosely by DFT, which in a few left the potential's cell as it was.", "In our tests the cohesive energies of Th to Cm missed by up to 1 eV per atom.", "Without spin–orbit coupling, which lowers free atoms of Tl, Pb, Bi and Po, the cohesive energy is too high.", "The formation energy is relative to bcc Cs, rhombohedral Bi, tetragonal Pa and O₂ molecules.", "Our list of phases has no other structure of this formula, so none was compared.", "Few compounds of Pa have been made, so a missing competing phase is likelier than usual.", "Protactinium has no stable isotope, so this crystal is radioactive.", "Where empty 5f levels set the gap, that in r²SCAN can be far narrower than a hybrid functional's, and we haven't tested it against measurement.", "With spin–orbit coupling a gap in r²SCAN is usually too narrow, so it needn't be nearer the real one than the gap without."], "structure": {"cell": {"a": 8.715}, "sites": [["Cs", "8c", 0.25, 0.25, 0.25], ["Bi", "4a", 0, 0, 0], ["Pa", "4b", 0.5, 0.5, 0.5], ["O", "24e", 0.2488, 0, 0]], "relaxed_in": "r²SCAN", "before_relaxation": {"source": "a calculated one from the Alexandria database", "space_group": "Fm-3m", "cell": {"a": 8.817}, "sites": [["Cs", "8c", 0.25, 0.25, 0.25], ["Bi", "4a", 0, 0, 0], ["Pa", "4b", 0.5, 0.5, 0.5], ["O", "24e", 0.2515, 0, 0]]}}, "values": {"formation_energy_eV_per_atom": -2.247, "energy_above_hull_meV_per_atom": 26, "cohesive_energy_eV_per_atom": 4.95, "band_gap_eV": 1.32, "gap_is_direct": false, "least_direct_gap_eV": 1.45, "density_g_per_cm3": 8.05, "volume_Å3_per_atom": 16.55, "magnetic_order": "none", "formation_energy_with_spin_orbit_eV_per_atom": -2.211, "band_gap_with_spin_orbit_eV": 1.15, "least_direct_gap_with_spin_orbit_eV": 1.5, "dimensions_of_bonding": 3, "is_polar": false, "nearest_neighbours_Å": {"Bi–O": 2.17, "Pa–O": 2.19, "Cs–O": 3.08}, "neighbours": {"Cs": "12 O at 3.08 Å [CsO₁₂ cuboctahedron]", "Bi": "6 O at 2.17 Å [BiO₆ octahedron]", "Pa": "6 O at 2.19 Å [PaO₆ octahedron]", "O": "1 Bi at 2.17 Å, 1 Pa at 2.19 Å and 4 Cs at 3.08 Å"}, "shortest_distances_of_other_pairs_Å": {"Cs–Bi": 3.77, "Cs–Pa": 3.77}, "lowest_mixture_of_other_formulas": [{"formula": "CsBiO3", "space_group": "R-3", "share_of_atoms": 0.5, "formation_energy_eV_per_atom": -1.241, "structure_is_by_analogy": true}, {"formula": "CsPaO3", "space_group": "Fd-3m", "share_of_atoms": 0.5, "formation_energy_eV_per_atom": -3.303, "structure_is_from": "our own calculations"}], "energy_above_that_mixture_meV_per_atom": 26}, "notes_on_the_results": {"notes": ["Through its 6 O, Bi shares corners with 6 Pa. Through its 6 O, Pa shares corners with 6 Bi. That count leaves out Cs.", "No moments survive from a start with parallel spins.", "The band gap is indirect, from a point near k = (0.63, 0.63, 0) to X. The least direct gap lies at X. Here k is in the reciprocal axes of the conventional cell."]}, "run_times": {"relaxation_and_ground_state": ["The learned potential PET-MAD, first guess at the structure, which DFT may not use (10 atoms): 12 s on 4 vCPUs (AMD EPYC).", "r²SCAN single point, 3 runs (10 atoms): from 8 s (4×4×4 k-mesh) to 12 s (4×4×4 k-mesh, spin-polarised) on 4 vCPUs (Intel Xeon), summing to 29 s.", "r²SCAN relaxation (10 atoms, 4×4×4 k-mesh, 5 steps): 16 s on 4 vCPUs (Intel Xeon).", "r²SCAN single point with band energies, 2 runs (10 atoms, 4×4×4 k-mesh): 8 s (bands at 33 k-points) and 13 s (bands at 23 k-points) on 4 vCPUs (Intel Xeon).", "r²SCAN+SOC single point with band energies (10 atoms, 4×4×4 k-mesh, bands at 10 k-points): 19 s on 4 vCPUs (Intel Xeon).", "r²SCAN+SOC single point with band energies (10 atoms, 4×4×4 k-mesh, with a search for the band edges over many further k-points): 8 s on 16 vCPUs (Intel Xeon).", "Together these used 8.6 vCPU-minutes."]}}